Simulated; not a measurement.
{"formula": "RaSrAm2O6", "space_group": "P2_1/m", "property": "Bader charges", "method": {"name": "r²SCAN, with Bader's analysis of the density", "program": "our DFT code", "known_error": "In our tests on over 100 crystals, our DFT code's and VASP's mean charges of an element differed by 0.01 e in the median, and by about 0.3 e at most, in perchlorates, where our DFT code's match a calculation with all the electrons."}, "notes": ["A Bader charge is not an oxidation state: in a salt it's usually smaller, and in an alloy it also counts how the atoms share the space.", "Our own script averages the atoms' charges, and gives any maximum of the density on a bond between two like atoms of a non-metal or metalloid to those atoms.", "The values leave out spin–orbit coupling.", "The remaining notes are on the crystal's structure and ground state.", "Nearly all the compounds of Am and Ra from which the hull is built are copies of like elements' compounds, so a missing competing phase is likelier than usual.", "A partly filled 5f shell has several states in r²SCAN, and a calculation can end in one that is up to 0.1 eV per atom above the lowest, with another gap and another ranking of the magnetic orders. In our tests against measurement, r²SCAN bound trivalent americium too weakly, by about 0.8 eV for each Am atom, and tetravalent by 0.4. So it can make americium divalent where it really isn't.", "r²SCAN puts the filled 5f levels of americium too high and the empty ones too low, so the real gap may be much wider than r²SCAN's, as it was by 1.5 to 2 eV in our tests of three dioxides.", "r²SCAN can choose the wrong magnetic order, or give one to a crystal that really has none."], "caution": "The crystal's structure or ground state is in some doubt; see the notes after the results.", "values": {"mean_charges_e": {"Ra": 1.59, "Sr": 1.63, "Am": 2.27, "O": -1.3}, "mean_basin_volumes_Å3": {"Ra": 26.0, "Sr": 18.2, "Am": 15.6, "O": 14.9}}, "structure": {"cell": {"a": 6.169, "b": 8.624, "c": 6.2, "beta": 89.76}, "sites": [["Ra", "2e", 0.0045, 0.25, 0.5188], ["Sr", "2e", 0.4966, 0.25, 0.0293], ["Am", "2a", 0, 0, 0], ["Am", "2d", 0.5, 0, 0.5], ["O", "2e", 0.5572, 0.25, 0.4467], ["O", "2e", 0.9122, 0.25, 1.0145], ["O", "4f", 0.2269, 0.0229, 0.286], ["O", "4f", 0.2808, 0.0514, 0.796]], "relaxed_in": "r²SCAN", "starting_structure": "a guess, made by putting other elements into another crystal's structure, with its cell estimated from like compounds, by learned potentials and a fit to DFT's volumes"}, "ground_state": {"method": "r²SCAN", "program": "our DFT code", "energy_above_hull_meV_per_atom": 30, "magnetic_order": "antiferromagnetic"}, "notes_on_the_results": {"notes": ["The remaining notes are on the crystal's structure and ground state.", "The ground state's moments on americium are the spins alone, without the orbital moments that spin–orbit coupling brings. The real moments on americium, and their order, may be quite different, or they may vanish."]}, "run_times": {"this_property": ["Our DFT code, r²SCAN single point with Bader charges (20 atoms, 108 k-points, spin-polarised): 1.8 min on 16 vCPUs (Intel Xeon)."]}}